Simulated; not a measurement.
{"step": "Ni(CH3CH(CH2)CH3)(tmeda)Cl* + H* → Ni(tmeda)Cl* + CH3CH(CH3)CH3*", "abbreviations": {"CH3CH(CH2)CH3": "isobutyl, C4H9", "tmeda": "tetramethylethylenediamine, C6H16N2"}, "face": "NiAl(110)", "about": "Part of a network of reactions for the thermal atomic layer deposition of NiAl on itself. The slab was cut from the crystal at rev-vdW-DF2's lattice (a = 2.881 Å), and is 6.2 Å thick, with its lowest 50% of atoms held and Al and Ni outermost. In rev-vdW-DF2 it had the lowest surface energy of 8 endings of 5 low-index faces that aren't polar, each in its smallest cell, at chemical potentials midway between those of the film's equilibria with its two neighbouring solids. In rev-vdW-DF2's tests of this slab with Cl, CO and an adatom, a finer k-mesh than the energies' moved an energy of adsorption by up to 0.02 eV (1.2%), a wider cell (where the site was the same) by 0.01 eV (1.1%), and more held layers by 0.04 eV (2.9%), where the percentages are of those energies' mean size.", "method": "Plane-wave PAW DFT in our DFT code. rev-vdW-DF2 made the structures and vibrations, from starts that learned potentials proposed, and r²SCAN+rVV10, optB88-vdW and RPBE are single points on those structures. optB88-vdW is close kin to rev-vdW-DF2, so their agreement shows little, and RPBE has no dispersion, so it binds large fragments too weakly. A star marks what is adsorbed. Each fragment is alone in its cell on a clean face, where a film that grows is crowded and rough. Energies are electronic, with no zero-point energy unless they say so. The slab is Al56Ni56, with its lowest 56 atoms held, in a cell of 1.64 nm² by 25 Å, with a dipole correction. Its k-mesh is 2×2 shifted for structures and 3×3 for energies, which are extrapolated from a Gaussian smearing of 0.2 eV. Each energy had a search for lower electronic states. rev-vdW-DF2's also tested for a magnet, and the other methods have spin only where it found one. Wavenumbers are with the slab held still, so by the reduced mass the stretch of a bond to one of its atoms is too low, by up to about half where that atom is much the lighter. Reactants and products are each at their lowest found, and apart, from runs that aren't among those timed here. Atoms count as bonded within 1.22 times the sum of their covalent radii plus 0.1 Å, and hollows of different stacking aren't told apart.", "search": "The learned potential PET-MAD began 18 scans and 40 guesses with the bonds half made, and refined the lowest, which it also tried at 24 other places. Another learned potential climbed from 32 copies of the lowest tops. DFT tried 5 of the lowest paths, and a lower one may exist. Moves between sites and conformers are taken to be faster than the step. One calculator jumped between all these structures, which is the likely cause of any warning on its trajectory's energy.", "known_errors": ["Against 15 barriers of small molecules on Ru, Rh, Ir and NiAl, derived from measurements (three are those of functionals that match molecular beams, one of them RPBE), the mean absolute error was 0.41 eV (46% of the mean size) in rev-vdW-DF2, 0.50 (55%) in r²SCAN+rVV10, 0.35 (39%) in optB88-vdW and 0.16 (18%) in RPBE. On average rev-vdW-DF2 put the 7 from the gas 0.56 eV (77%) too low, the 5 splittings on the surface 0.29 eV (31%) too low and the 3 recombinations 0.28 eV (22%) too high. In rev-vdW-DF2, 29 differences between them of over 0.2 eV (0.87 on average) were 58% off, and 86% had the right sign. So rev-vdW-DF2 missed our pass mark (0.2 eV and 25%, with differences under 50% off and 85% right in sign). RPBE met it. Trends between faces are barely tested. No measured case had a halogen, a precursor or a large ligand, or was on Mo or a silicide.", "In all 26 whole reactions that were checked against tabulated enthalpies (of metal halides, carbonyls and RuO₄), all four methods put the way from the gaseous precursor to the film too far uphill, by a mean 1.6 to 1.9 eV a molecule (47% to 57% of the mean size). Their spread doesn't show this error, and how it's shared among the steps is unknown.", "A random 162 steps were searched again on PET-MAD alone, about three times as hard and from another seed. In rev-vdW-DF2 its top was over 0.1 eV lower (about 14% of a typical barrier) in 24, and that much higher in 11. Only 10 of the lower ones were converged saddles that lead to the products, and those were at most 0.5 eV lower.", "As a test of the program alone, VASP made r²SCAN+rVV10 single points on the same structures for 1099 steps of smaller fragments without spin. Its barriers differed from our DFT code's by a mean 0.004 eV (0.6% of their mean size), and by at most 0.03."], "outcome": "The top is a saddle that was converged on DFT's forces, with a negative curvature along its mode. DFT relaxations from its two sides gave the structures before and after it. Those could stop at 0.05 eV/Å, so either may be a shelf and no true minimum.", "top_above_the_reactants_eV": {"rev-vdW-DF2": 0.86, "r²SCAN+rVV10": 0.76, "optB88-vdW": 0.82, "RPBE": 0.91, "range": "0.15 eV, 18% of their mean size (0.10 eV without RPBE)"}, "reaction_energy_eV": {"rev-vdW-DF2": -1.56, "r²SCAN+rVV10": -1.44, "optB88-vdW": -1.54, "RPBE": -1.44, "range": "0.12 eV, 8% of their mean size (0.12 eV without RPBE)", "signs": "agree"}, "rates": {"about": "By transition-state theory, at kT/h over the highest in free energy of the top and the two sides, with no tunnelling, diffusion or count of equivalent paths. Where two fragments meet, a constant is per site, and is to be multiplied by both coverages. The adsorbate's atoms vibrate harmonically on a rigid slab, with imaginary modes and those under 50 cm⁻¹ raised to that, which understates the entropy of what is loosely bound.", "°C": [200, 300, 400], "forward": {"rev-vdW-DF2_zero_point_change_to_the_top_eV": -0.04, "rev-vdW-DF2_prefactor_over_the_top_at_300_°C_per_s": "2.5e+13", "log10_rate_constant_per_s": {"rev-vdW-DF2": [4.6, 6.2, 7.3], "r²SCAN+rVV10": [5.6, 7.0, 8.0], "optB88-vdW": [5.1, 6.6, 7.6], "RPBE": [4.1, 5.8, 7.0], "range": [1.5, 1.2, 1.0], "range_without_RPBE": [1.0, 0.8, 0.7]}}, "backward": {"rev-vdW-DF2_zero_point_change_to_the_top_eV": -0.14, "rev-vdW-DF2_prefactor_over_the_top_at_300_°C_per_s": "1.3e+12", "log10_rate_constant_per_s": {"rev-vdW-DF2": [-12.2, -7.9, -4.9], "r²SCAN+rVV10": [-9.9, -6.0, -3.3], "optB88-vdW": [-11.5, -7.4, -4.4], "RPBE": [-11.4, -7.3, -4.4], "range": [2.3, 1.9, 1.6], "range_without_RPBE": [2.3, 1.9, 1.6]}}}, "in_rev-vdW-DF2": {"apart": {"Ni(CH3CH(CH2)CH3)(tmeda)Cl*": "Cl to 1 Al", "H*": "H to 1 Al and 2 Ni", "Ni(tmeda)Cl*": "Ni to 2 Al and 2 Ni; N to 1 Al; Cl to 1 Ni", "CH3CH(CH3)CH3*": "no bond to the slab"}, "along_the_path": {"before": {"eV_against_the_top_on_the_structures_mesh": -0.06, "parting_Ni1–C2_Å": 2.0, "forming_C2–H40_Å": 2.22, "bonded": "Cl to 1 Al; H to 1 Al"}, "top": {"eV_against_the_top_on_the_structures_mesh": 0.0, "parting_Ni1–C2_Å": 2.03, "forming_C2–H40_Å": 1.73, "bonded": "Cl to 1 Al"}, "after": {"eV_against_the_top_on_the_structures_mesh": -2.59, "parting_Ni1–C2_Å": 6.22, "forming_C2–H40_Å": 1.1, "bonded": "Ni to 2 Al and 2 Ni; Cl to 1 Al and 1 Ni"}}, "at_the_top": {"bonds_to_the_slab_Å": {"Cl39–Al(s)": [2.3]}, "own_bonds_Å": {"Ni1–C2": 2.03, "C2–C5": 1.52, "C5–C7": 1.53, "C5–C11": 1.53, "Ni1–N19": 2.2, "C15–N19": 1.48, "N19–C20": 1.48, "N19–C24": 1.49, "C24–C27": 1.51, "Ni1–N30": 2.23, "C27–N30": 1.48, "N30–C31": 1.47, "N30–C35": 1.48, "Ni1–Cl39": 2.43, "Ni1–H40": 1.51}, "bader_charge_e": -0.35, "bader_charges_e": {"Ni1": 0.64, "C2": -0.12, "C5": 0.07, "C7": 0.01, "C11": 0.02, "C15": 0.31, "N19": -0.94, "C20": 0.28, "C24": 0.31, "C27": 0.31, "N30": -0.94, "C31": 0.29, "C35": 0.31, "Cl39": -0.74}, "work_function_eV": {"clean": 4.87, "with_it": 3.38}, "moment_of_the_cell_μB": 1.0, "largest_move_of_a_slab_atom_Å": 0.17, "wavenumbers_cm-1": "571i 31 39 45 49 62 68 80 91 98 102 111 127 146 155 179 180 197 202 216 233 237 252 255 279 283 291 301 322 358 384 400 403 427 444 453 481 526 578 640 762 768 788 820 897 924 936 936 949 979 987 998 1008 1028 1050 1068 1076 1081 1107 1120 1142 1161 1165 1178 1195 1225 1227 1259 1272 1278 1294 1334 1338 1358 1364 1383 1387 1396 1409 1416 1417 1421 1425 1429 1432 1433 1441 1444 1445 1447 1451 1454 1458 1468 1681 2751 2867 2875 2879 2888 2894 2895 2909 2924 2927 2945 2957 2970 2979 2980 2989 2991 2996 2999 3001 3019 3023 3047 3049 3059", "structure_Å": "Ni1 0.00 0.00 3.09; C2 -1.52 1.16 3.78; H3 -2.46 0.59 3.77; H4 -1.06 1.08 4.79; C5 -1.74 2.61 3.38; H6 -1.44 2.74 2.31; C7 -3.23 2.96 3.47; H8 -3.41 3.99 3.13; H9 -3.84 2.29 2.85; H10 -3.59 2.88 4.51; C11 -0.91 3.59 4.21; H12 -1.01 4.61 3.81; H13 -1.26 3.60 5.26; H14 0.16 3.33 4.21; C15 2.10 0.38 5.27; H16 1.22 0.63 5.89; H17 2.43 1.27 4.74; H18 2.91 0.02 5.93; N19 1.73 -0.66 4.29; C20 2.90 -0.94 3.43; H21 3.77 -1.23 4.05; H22 3.15 -0.05 2.84; H23 2.66 -1.76 2.74; C24 1.35 -1.92 4.99; H25 2.24 -2.55 5.16; H26 0.96 -1.66 5.99; C27 0.31 -2.68 4.20; H28 0.05 -3.62 4.71; H29 0.70 -2.94 3.20; N30 -0.89 -1.83 4.01; C31 -1.83 -2.52 3.11; H32 -1.34 -2.73 2.15; H33 -2.70 -1.87 2.93; H34 -2.18 -3.48 3.55; C35 -1.57 -1.60 5.30; H36 -0.97 -0.96 5.96; H37 -2.52 -1.09 5.11; H38 -1.77 -2.56 5.80; Cl39 1.40 1.85 2.39; H40 -1.17 0.44 2.24; Al(s) 1.36 1.77 0.09"}}, "notes": ["Whatever has over nine atoms other than H is in a wider cell than the rest. Each energy is taken against its own cell's clean slab.", "Past the top further bonds part, to give Ni(tmeda)* + CH3CH(CH3)CH3* + Cl*, so the path doesn't end at the equation's products, and any backward rate follows only from detailed balance."], "run_times": ["a search for a fragment's poses with the learned potential PET-MAD (151 atoms): 1,267 s on 16 vCPUs (Intel Xeon).", "a search for a step's saddles with the learned potential PET-MAD (152 atoms): 3,763 s on 16 vCPUs (AMD EPYC).", "rev-vdW-DF2 search for a saddle and its ends in our DFT code, with the learned potential PET-MAD choosing the steps, 2 runs (152 atoms): 2,850 to 31,501 s each on 16 vCPUs (AMD EPYC, Intel Xeon).", "rev-vdW-DF2 relaxation of a slab in our DFT code (112 atoms): 39 s on 16 vCPUs (AMD EPYC).", "rev-vdW-DF2 single point on a slab in our DFT code, with a search for lower electronic states, 2 runs (112 atoms): 30 to 340 s each on 16 vCPUs (AMD EPYC).", "r²SCAN+rVV10 single point on a slab in our DFT code, with a search for lower electronic states (112 atoms): 181 s on 16 vCPUs (AMD EPYC).", "optB88-vdW single point on a slab in our DFT code, with a search for lower electronic states (112 atoms): 49 s on 16 vCPUs (AMD EPYC).", "RPBE single point on a slab in our DFT code, with a search for lower electronic states (112 atoms): 39 s on 16 vCPUs (AMD EPYC).", "searches for saddles and their ends with a learned potential, and not DFT (152 atoms): 26 s on one shared H100.", "rev-vdW-DF2 single point on a slab in our DFT code, with a search for lower electronic states (152 atoms): 278 s on 32 vCPUs (AMD EPYC).", "r²SCAN+rVV10 single point on a slab in our DFT code, with a search for lower electronic states (152 atoms): 248 s on 32 vCPUs (AMD EPYC).", "optB88-vdW single point on a slab in our DFT code, with a search for lower electronic states (152 atoms): 169 s on 32 vCPUs (AMD EPYC).", "RPBE single point on a slab in our DFT code, with a search for lower electronic states (152 atoms): 263 s on 32 vCPUs (AMD EPYC).", "rev-vdW-DF2 force constants of an adsorbate by finite differences in our DFT code, 7 runs (152 atoms): 1,416 to 3,285 s each on 16 vCPUs (AMD EPYC, Intel Xeon)."]}